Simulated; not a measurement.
{"formula": "NbSi2", "space_group": "P6_222", "property": "magnetic order and moments", "units": {"net spin moment": "μB per formula unit"}, "notes": ["The measured volume is a single paper's, mostly at room temperature, and other papers' can differ from it by 1 or 2%.", "A ground state's magnetic order is among collinear orders.", "A ground state's net spin moment is of the spins alone.", "A hybrid's magnetic order is among a few collinear orders from r²SCAN's search.", "The starting structure is a measured one from the Crystallography Open Database, with 9 atoms in the primitive cell.", "Each ground state has the lowest of a few collinear magnetic orders, which needn't be the real crystal's.", "A method without structure_from relaxed the crystal itself. Its time sums all of its runs on this crystal, with any search of magnetic orders. A method with structure_from starts from that ground state, whose runs its time leaves out, and so does one with relaxed_again_from, which then relaxes the crystal by its own method. Runs on elements and free atoms, which many crystals share, are mostly left out too. Machines differ, so like runs' times can differ severalfold. K-points are counted before symmetry."], "calculated": {"the local density approximation": [{"method": "LDA", "program": "our DFT code", "values": {"magnetic order": "none", "net spin moment": 0.0}, "volume_above_measured_percent": -3.0, "vCPU_hours": 0.088, "longest_run": "Our DFT code, LDA single point with band energies (9 atoms, 486 k-points, bands at 152 k-points): 22 s on 4 vCPUs (AMD EPYC)"}], "GGAs": [{"method": "AM05", "program": "VASP 6.6.1", "values": {"magnetic order": "none", "net spin moment": 0.0}, "volume_above_measured_percent": -2.1}, {"method": "BLYP", "program": "our DFT code", "values": {"magnetic order": "none", "net spin moment": 0.0}, "volume_above_measured_percent": 6.2, "vCPU_hours": 0.22, "longest_run": "Our DFT code, BLYP single point (18 atoms, 147 k-points, spin-polarised, light settings): 17 s on 4 vCPUs (Intel Xeon)"}, {"method": "PBE", "program": "VASP 6.6.1", "values": {"magnetic order": "none", "net spin moment": 0.0}, "volume_above_measured_percent": 1.0}, {"method": "PBE", "program": "our DFT code", "values": {"magnetic order": "none", "net spin moment": 0.0}, "volume_above_measured_percent": 1.0, "vCPU_hours": 0.074, "longest_run": "Our DFT code, PBE relaxation (9 atoms, 800 k-points, 3 steps): 17 s on 4 vCPUs (AMD EPYC)"}, {"method": "PBEsol", "program": "our DFT code", "values": {"magnetic order": "none", "net spin moment": 0.0}, "volume_above_measured_percent": -1.5, "vCPU_hours": 0.076, "longest_run": "Our DFT code, PBEsol single point with band energies (9 atoms, 384 k-points, bands at 152 k-points): 19 s on 4 vCPUs (AMD EPYC)"}, {"method": "PBEsol", "program": "VASP 6.6.1", "values": {"magnetic order": "none", "net spin moment": 0.0}, "volume_above_measured_percent": -1.4}, {"method": "revPBE", "program": "our DFT code", "values": {"magnetic order": "none", "net spin moment": 0.0}, "volume_above_measured_percent": 2.0, "vCPU_hours": 0.22, "longest_run": "Our DFT code, revPBE relaxation (9 atoms, 800 k-points, 3 steps): 16 s on 4 vCPUs (AMD EPYC)"}, {"method": "RPBE", "program": "our DFT code", "values": {"magnetic order": "none", "net spin moment": 0.0}, "volume_above_measured_percent": 2.3, "vCPU_hours": 0.21, "longest_run": "Our DFT code, RPBE single point (9 atoms, 384 k-points, spin-polarised, light settings): 19 s on 4 vCPUs (AMD EPYC)"}], "GGAs with dispersion forces": [{"method": "BEEF-vdW", "program": "VASP 6.6.1", "values": {"magnetic order": "none", "net spin moment": 0.0}, "volume_above_measured_percent": 0.5}, {"method": "optB86b-vdW", "program": "VASP 6.6.1", "values": {"magnetic order": "none", "net spin moment": 0.0}, "volume_above_measured_percent": 0.5}, {"method": "optB88-vdW", "program": "VASP 6.6.1", "values": {"magnetic order": "none", "net spin moment": 0.0}, "volume_above_measured_percent": 2.3}, {"method": "PBE+D3", "program": "our DFT code", "values": {"magnetic order": "none", "net spin moment": 0.0}, "volume_above_measured_percent": -2.6, "vCPU_hours": 0.099, "longest_run": "Our DFT code, PBE+D3 single point with band energies (9 atoms, 486 k-points, bands at 152 k-points): 13 s on 4 vCPUs (Intel Xeon)"}, {"method": "rev-vdW-DF2", "program": "VASP 6.6.1", "values": {"magnetic order": "none", "net spin moment": 0.0}, "volume_above_measured_percent": 0.6}, {"method": "revPBE+D3", "program": "our DFT code", "values": {"magnetic order": "none", "net spin moment": 0.0}, "volume_above_measured_percent": -4.8, "vCPU_hours": 0.093, "longest_run": "Our DFT code, revPBE+D3 single point with band energies (9 atoms, 486 k-points, bands at 152 k-points): 22 s on 4 vCPUs (AMD EPYC)"}, {"method": "rVV10", "program": "VASP 6.6.1", "values": {"magnetic order": "none", "net spin moment": 0.0}, "volume_above_measured_percent": 2.5}, {"method": "vdW-DF-cx", "program": "VASP 6.6.1", "values": {"magnetic order": "none", "net spin moment": 0.0}, "volume_above_measured_percent": -0.4}, {"method": "vdW-DF2", "program": "VASP 6.6.1", "values": {"magnetic order": "none", "net spin moment": 0.0}, "volume_above_measured_percent": 7.5}, {"method": "vdW-DF3-opt2", "program": "VASP 6.6.1", "values": {"magnetic order": "none", "net spin moment": 0.0}, "volume_above_measured_percent": 0.4}], "meta-GGAs": [{"method": "LAK", "program": "VASP 6.6.1", "values": {"magnetic order": "none", "net spin moment": 0.0}, "volume_above_measured_percent": 1.2}, {"method": "MS2", "program": "VASP 6.6.1", "values": {"magnetic order": "none", "net spin moment": 0.0}, "volume_above_measured_percent": -0.7}, {"method": "OFR2", "program": "VASP 6.6.1", "values": {"magnetic order": "none", "net spin moment": 0.0}, "volume_above_measured_percent": -0.6}, {"method": "revTPSS", "program": "VASP 6.6.1", "values": {"magnetic order": "none", "net spin moment": 0.0}, "volume_above_measured_percent": -1.4}, {"method": "r²SCAN", "program": "our DFT code", "values": {"magnetic order": "none", "net spin moment": 0.0}, "volume_above_measured_percent": -0.3, "vCPU_hours": 0.09, "longest_run": "Our DFT code, r²SCAN single point with band energies (9 atoms, 384 k-points, bands at 152 k-points): 21 s on 4 vCPUs (AMD EPYC)"}, {"method": "r²SCAN", "program": "VASP 6.6.1", "values": {"magnetic order": "none", "net spin moment": 0.0}, "volume_above_measured_percent": -0.2}, {"method": "r²SCAN", "program": "ABINIT 10.8.3", "values": {"magnetic order": "none", "net spin moment": 0.0}, "volume_above_measured_percent": -0.4}, {"method": "r²SCAN+D3", "program": "our DFT code", "values": {"magnetic order": "none", "net spin moment": 0.0}, "volume_above_measured_percent": -1.9, "vCPU_hours": 0.077, "longest_run": "Our DFT code, r²SCAN+D3 single point with band energies (9 atoms, 384 k-points, bands at 152 k-points): 18 s on 4 vCPUs (AMD EPYC)"}, {"method": "r²SCAN+D4", "program": "our DFT code", "values": {"magnetic order": "none", "net spin moment": 0.0}, "volume_above_measured_percent": -1.1, "vCPU_hours": 0.074, "longest_run": "Our DFT code, r²SCAN+D4 single point with band energies (9 atoms, 384 k-points, bands at 152 k-points): 20 s on 4 vCPUs (AMD EPYC)"}, {"method": "r²SCAN+rVV10", "program": "our DFT code", "values": {"magnetic order": "none", "net spin moment": 0.0}, "volume_above_measured_percent": -0.7, "vCPU_hours": 0.084, "longest_run": "Our DFT code, r²SCAN+rVV10 single point (9 atoms, 100 k-points, spin-polarised): 9 s on 4 vCPUs (Intel Xeon)"}, {"method": "r²SCAN-L", "program": "VASP 6.6.1", "values": {"magnetic order": "none", "net spin moment": 0.0}, "volume_above_measured_percent": 0.1}, {"method": "SCAN", "program": "VASP 6.6.1", "values": {"magnetic order": "none", "net spin moment": 0.0}, "volume_above_measured_percent": -0.6}], "hybrid functionals": [{"method": "B3LYP", "program": "our DFT code", "values": {"magnetic order": "none", "net spin moment": 0.0}, "volume_above_measured_percent": 2.8, "vCPU_hours": 1.2, "longest_run": "Our DFT code, B3LYP single point (9 atoms, 108 k-points, spin-polarised): 2.0 min on 16 vCPUs (AMD EPYC)"}, {"method": "HSE06", "program": "our DFT code", "values": {"magnetic order": "none", "net spin moment": 0.0}, "volume_above_measured_percent": -1.2, "vCPU_hours": 0.66, "longest_run": "Our DFT code, HSE06 relaxation (9 atoms, 108 k-points, 4 steps): 48 s on 16 vCPUs (AMD EPYC)"}, {"method": "HSE06", "program": "VASP 6.6.1", "qualified_as": {"magnetic order": "with moments that are too faint to trust"}, "values": {"magnetic order": "ferromagnetic", "net spin moment": 0.25}, "volume_above_measured_percent": -1.0}, {"method": "HSE06+D3", "program": "our DFT code", "values": {"magnetic order": "none", "net spin moment": 0.0}, "volume_above_measured_percent": -5.4, "vCPU_hours": 0.74, "longest_run": "Our DFT code, HSE06+D3 relaxation (9 atoms, 108 k-points, 5 steps): 71 s on 16 vCPUs (AMD EPYC)"}, {"method": "HSEsol", "program": "our DFT code", "values": {"magnetic order": "none", "net spin moment": 0.0}, "volume_above_measured_percent": -2.7, "vCPU_hours": 0.79, "longest_run": "Our DFT code, HSEsol relaxation (9 atoms, 108 k-points, 5 steps): 62 s on 16 vCPUs (AMD EPYC)"}, {"method": "PBE0", "program": "our DFT code", "values": {"magnetic order": "none", "net spin moment": 0.0}, "volume_above_measured_percent": -1.4, "vCPU_hours": 0.93, "longest_run": "Our DFT code, PBE0 relaxation (9 atoms, 108 k-points, 4 steps): 55 s on 16 vCPUs (AMD EPYC)"}, {"method": "r²SCAN0", "program": "our DFT code", "values": {"magnetic order": "none", "net spin moment": 0.0}, "volume_above_measured_percent": -2.1, "vCPU_hours": 1.6, "longest_run": "Our DFT code, r²SCAN0 single point (9 atoms, 108 k-points, spin-polarised): 2.0 min on 16 vCPUs (Intel Xeon)"}, {"method": "r²SCANh", "program": "our DFT code", "values": {"magnetic order": "none", "net spin moment": 0.0}, "volume_above_measured_percent": -1.0, "vCPU_hours": 0.8, "longest_run": "Our DFT code, r²SCANh relaxation (9 atoms, 108 k-points, 4 steps): 84 s on 16 vCPUs (Intel Xeon)"}]}}